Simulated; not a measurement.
{"formula": "Pb2ZrTiO6", "space_group": "Cm", "property": "surface energy and band edges", "of": {"face": "(0 0 1)", "terminations": ["Pb, with O at 0.15 Å beneath it as cut", "2 O, with Zr at 0.09 Å beneath it as cut"]}, "method": {"name": "r²SCAN on a slab", "program": "dft"}, "notes": ["The cut breaks 11.6 Pb–O (2.53 Å) and 5.8 Zr–O (2.15 Å) bonds per nm², for the two new faces together.", "The slab's two sides differ, so its energy and stress are their means, and any pair of numbers is in the order of the terminations.", "The slab is bare and stoichiometric. A learned potential (PET-OMat) chose its cut.", "The values leave out spin–orbit coupling.", "The remaining notes are on the crystal's structure and ground state.", "In a wide-gap oxide of Ti, V, Nb, Ta, Mo or W, the gap in r²SCAN is typically 0 to 15% below the measured edge of absorption, by our tests.", "With spin–orbit coupling a gap in r²SCAN is usually too narrow, so it needn't be nearer the real one than the gap without."], "caution": "Some of these results are doubtful; see the notes after them.", "values": {"mean_surface_energy_J_per_m2": null, "ionisation_energy_eV": null, "electron_affinity_eV": null}, "structure": {"cell": {"a": 5.962, "b": 5.804, "c": 7.983, "beta": 90.44}, "sites": [["Pb", "2a", 0, 0, 0], ["Pb", "2a", 0.001, 0, 0.5207], ["Zr", "2a", 0.4454, 0, 0.2727], ["Ti", "2a", 0.4693, 0, 0.7731], ["O", "2a", 0.3984, 0, 0.0136], ["O", "2a", 0.4001, 0, 0.5399], ["O", "4b", 0.1559, 0.2506, 0.7797], ["O", "4b", 0.1641, 0.2363, 0.2844]], "relaxed_in": "r²SCAN", "starting_structure": "a calculated one from the Alexandria database", "slab": {"atoms": 30, "thickness_A": 23.9, "surface_cell": {"a": 4.16, "b": 4.16, "gamma": 88.5}}}, "ground_state": {"method": "r²SCAN", "program": "dft", "energy_above_hull_meV_per_atom": 29, "magnetic_order": "none"}, "notes_on_the_results": {"notes": ["Those differ slightly, which adds to the error of any difference between the runs, and can by itself fail a check.", "As cut, the slab has an electric field inside, from a polar cut or from charge that passes between its sides, and it wasn't relaxed. Another termination of this face needn't have one. Such a field tilts a slab's levels, and makes its energy depend on its thickness. So its figures are unreliable, and none is given as a value.", "The remaining notes are on the crystal's structure and ground state.", "Another structure of this formula, one from the Materials Project in space group P4mm, lies 8 meV per atom below the crystal."], "on_the_method": {"known_error": "None applies, since it gives no value."}}, "run_times": {"this_property": ["The learned potential PET-OMat, first guess at the structure, which DFT may not use (10 atoms): 7 s on 4 vCPUs (AMD EPYC).", "The learned potential PET-OMat, screening and relaxations of candidate slabs, 6 runs (at most 128 atoms): from 38 s (1 face) to 7.7 min (12 faces) on 16 vCPUs, summing to 15 min.", "r²SCAN single point (30 atoms, 25 k-points, cell with vacuum): 93 s on 4 vCPUs (AMD EPYC).", "r²SCAN single point (30 atoms, 169 k-points, cell with vacuum): 2.8 min on 16 vCPUs (AMD EPYC).", "r²SCAN single point, 8 runs: from 12 s (10 atoms, 100 k-points) to 36 s (40 atoms, 6 k-points, cell with vacuum) on 4 vCPUs (AMD EPYC), summing to 3.1 min.", "r²SCAN single point, 24 runs: from 9 s (20 atoms, 63 k-points) to 6.8 min (100 atoms, 49 k-points, cell with vacuum) on 16 vCPUs (AMD EPYC), summing to 38 min.", "r²SCAN relaxation in a fixed cell, 4 runs (9 k-points, cell with vacuum): from 29 s (40 atoms, 8 steps) to 59 s (60 atoms, 10 steps) on 16 vCPUs (AMD EPYC), summing to 2.7 min.", "r²SCAN single point with band energies, 2 runs (60 atoms, 12 k-points, bands at 29 k-points, cell with vacuum): 64 to 77 s each on 16 vCPUs (AMD EPYC).", "r²SCAN single point with band energies, 2 runs (10 atoms, bands at 1 k-point): 6 s (48 k-points) and 10 s (50 k-points) on 4 vCPUs (AMD EPYC).", "HSE06 single point with band energies (10 atoms, 48 k-points, bands at 1 k-point): 15 s on 16 vCPUs (AMD EPYC).", "HSE06 single point, 2 runs (40 atoms, 6 k-points, cell with vacuum): 38 to 47 s each on 16 vCPUs (AMD EPYC).", "Together these used 17 vCPU-hours.", "These runs were for 11 cuts of its faces together."]}}